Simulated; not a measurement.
{"formula": "TlSbO3", "space_group": "R-3", "property": "band gap under pressure", "method": {"name": "r²SCAN+rVV10, from cells of slightly less and more volume with the shape and atoms relaxed, at 0 K", "program": "dft", "known_error": "In our tests of r²SCAN on nine mostly stiff crystals without moments, the gap's dE/d ln V was on average 1.0 eV from the measured one and its dE/dP 7 meV per GPa, though a soft crystal's error per GPa can be many times that."}, "notes": ["Its molecules, chains or layers are only weakly bound to one another, so the modulus, and any slope per GPa, is rough.", "The slopes leave out spin–orbit coupling, which can change them.", "The remaining notes are on the crystal's structure and ground state.", "The gap in r²SCAN+rVV10 is typically 20 to 30% too narrow, by our tests."], "caution": "Some of these results are doubtful; see the notes after them.", "values": {"gap_slope_with_pressure_meV_per_GPa": -184, "gap_slope_with_log_volume_eV": 4.74, "least_direct_gap_slope_with_log_volume_eV": -0.71, "hydrostatic_bulk_modulus_GPa": 25.8}, "structure": {"cell": {"a": 5.322, "c": 21.064}, "sites": [["Tl", "6c", 0, 0, 0.1248], ["Sb", "6c", 0, 0, 0.3335], ["O", "18f", -0.0001, 0.381, 0.0526]], "relaxed_in": "r²SCAN+rVV10", "starting_structure": "a calculated one from the Materials Project"}, "ground_state": {"method": "r²SCAN+rVV10", "program": "dft", "energy_above_hull_meV_per_atom": 0, "band_gap_eV": 2.75, "band_gap_with_spin_orbit_eV": 2.68, "magnetic_order": "none"}, "notes_on_the_results": {"notes": ["With 2% less and more volume (steps of 0.02 in ln V), and the shape and atoms relaxed, the pressure changes by +0.60 and −0.43 GPa, which is a bulk modulus of 25.8 GPa. Each 1% of volume changes a by 0.03% and c by 0.93%.", "The r²SCAN+rVV10 gap changes by −95 meV when squeezed and by +95 meV when stretched, so dE/d ln V is 4.74 eV and dE/dP is −183.7 meV per GPa.", "The least direct gap changes by +16 meV when squeezed and by −12 meV when stretched, so its dE/d ln V is −0.71 eV and its dE/dP is 27.6 meV per GPa.", "A slope of under 1 eV in the volume is within the method's error, so even its sign is unsure."]}, "run_times": {"this_property": ["r²SCAN+rVV10 relaxation in a fixed cell, 5 runs (10 atoms, 245 k-points): from 6 s (1 step) to 13 s (5 steps) on 16 vCPUs (AMD EPYC), summing to 51 s.", "r²SCAN+rVV10 single point with band energies, 3 runs (10 atoms, 81 k-points): from 9 s (bands at 26 k-points) to 9 s (bands at 34 k-points) on 4 vCPUs (AMD EPYC), summing to 27 s.", "Together these used 15 vCPU-minutes."]}}